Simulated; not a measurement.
{"formula": "La2Ni8As", "space_group": "Amm2", "property": "relaxed structure and formation energy", "method": {"name": "r²SCAN", "program": "dft", "known_error": "On magnetic metals in our tests, it missed measured formation enthalpies by 0.08 eV per atom and volumes by 2% on average. Its competing phases and elements may have used any of our builds. Put on one zero, their energies agreed within 0.13 meV per atom in nine of ten, but about one magnetic run in fifty ended in another state."}, "notes": ["A learned potential took the relaxation's first steps, and DFT finished it. No distortion of lower symmetry was looked for, except any that an order of spins or orbitals brings, so the crystal may be unstable against one.", "The hull is built from a list of measured and predicted phases of these elements, in the same method. Most of those were relaxed by a learned potential and then loosely by DFT, which in a few left the potential's cell as it was.", "In our tests the cohesive energies of 22 transition metals missed by 0.4 eV per atom on average, and a compound carries its elements' errors in proportion.", "The states at the Fermi level are averaged over about 0.1 eV.", "A label such as Ni1 counts that element's sites, in the structure's order.", "The formation energy is relative to double hcp La, ferromagnetic fcc Ni and black As (not its usual form).", "Our list of phases has no other structure of this formula, so none was compared."], "caution": "Some of these results are doubtful; see the notes after them.", "structure": {"cell": {"a": 3.975, "b": 16.729, "c": 4.932}, "sites": [["La", "4d", 0, 0.123, 0], ["Ni", "2a", 0, 0, 0.4757], ["Ni", "2b", 0.5, 0, 0.1898], ["Ni", "4d", 0, 0.2091, 0.498], ["Ni", "4e", 0.5, 0.1222, 0.4905], ["Ni", "4e", 0.5, 0.2498, 0.2454], ["As", "2b", 0.5, 0, 0.7186]], "relaxed_in": "r²SCAN", "before_relaxation": {"source": "a guess, made by putting other elements into a structure that a learned potential had relaxed, and scaling its cell", "space_group": "Amm2", "cell": {"a": 3.963, "b": 16.729, "c": 4.961}, "sites": [["La", "4d", 0, 0.1215, 0], ["Ni", "2a", 0, 0, 0.4996], ["Ni", "2b", 0.5, 0, 0.1751], ["Ni", "4d", 0, 0.2067, 0.5019], ["Ni", "4e", 0.5, 0.1171, 0.5019], ["Ni", "4e", 0.5, 0.2498, 0.2506], ["As", "2b", 0.5, 0, 0.72]]}}, "values": {"formation_energy_eV_per_atom": -0.379, "energy_above_hull_meV_per_atom": 83, "cohesive_energy_eV_per_atom": 4.74, "band_gap_eV": 0.0, "states_at_fermi_level_per_eV_per_atom": 0.68, "unenhanced_sommerfeld_coefficient_mJ_per_K2_per_mol_of_atoms": 1.59, "density_g_per_cm3": 8.33, "volume_Å3_per_atom": 14.91, "magnetic_order": "antiferromagnetic", "kind_of_order_is_decided_in_this_method": false, "net_moment_μB_per_formula_unit": 0.0, "dimensions_of_bonding": 3, "is_polar": true, "nearest_neighbours_Å": {"Ni–As": 2.32, "Ni–Ni": 2.43, "La–Ni": 2.81}, "neighbours": {"La": "15 Ni at 2.81 to 3.30 Å, 2 As at 3.18 Å and 2 La at 3.97 Å", "Ni1": "2 As at 2.32 Å, 6 Ni (2 at 2.44 and 4 at 2.85 Å) and 4 La (2 at 3.12 and 2 at 3.30 Å)", "Ni2": "2 As at 2.32 and 2.61 Å, 4 Ni (2 at 2.44 and 2 at 2.53 Å) and 4 La at 3.01 Å", "Ni3": "8 Ni (6 at 2.43 to 2.46 and 2 at 2.82 Å) and 3 La (1 at 2.81, 1 at 2.85 and 1 at 2.86 Å)", "Ni4": "1 As at 2.33 Å, 7 Ni (5 at 2.45 to 2.53 and 2 at 2.85 Å) and 4 La (2 at 3.13 and 2 at 3.20 Å)", "Ni5": "8 Ni at 2.43 to 2.48 Å and 4 La (2 at 3.15 and 2 at 3.17 Å) [icosahedron]", "As": "6 Ni (3 at 2.32, 2 at 2.33 and 1 at 2.61 Å) and 4 La at 3.18 Å"}, "lowest_mixture_of_other_formulas": [{"formula": "LaNi5", "space_group": "P6/mmm", "share_of_atoms": 0.545, "formation_energy_eV_per_atom": -0.235, "structure_is_from": "the Materials Project"}, {"formula": "Ni", "share_of_atoms": 0.273}, {"formula": "LaAs", "space_group": "Fm-3m", "share_of_atoms": 0.182, "formation_energy_eV_per_atom": -1.838, "structure_is_from": "the Materials Project"}], "energy_above_that_mixture_meV_per_atom": 83}, "notes_on_the_results": {"notes": ["The magnetic order is undecided, since the lowest states are too close to rank with confidence. DFT often gives a metal weak moments that the real one lacks, so this one's may not be real."]}, "run_times": {"relaxation_and_ground_state": ["The learned potential PET-OMat, first guess at the structure, which DFT may not use (11 atoms): 7 s on 4 vCPUs (Intel Xeon).", "r²SCAN single point, 7 runs (11 atoms): from 32 s (60 k-points, spin-polarised) to 79 s (224 k-points, spin-polarised, light settings) on 4 vCPUs (Intel Xeon), summing to 6.2 min.", "r²SCAN single point, 22 runs (spin-polarised): from 11 s (11 atoms, 224 k-points, light settings) to 75 s (22 atoms, 120 k-points, light settings) on 16 vCPUs, summing to 14 min.", "r²SCAN relaxation, 2 runs (spin-polarised): 63 s (11 atoms, 280 k-points, 5 steps) and 89 s (22 atoms, 288 k-points, 4 steps) on 16 vCPUs.", "r²SCAN single point, 20 runs (spin-polarised, light settings): from 1.7 min (22 atoms, 120 k-points) to 11 min (11 atoms, 224 k-points) on 16 vCPUs, summing to 84 min.", "r²SCAN single point with band energies (22 atoms, 288 k-points, bands at 160 k-points, spin-polarised): 4.2 min on 16 vCPUs (Intel Xeon).", "Together these used 28 vCPU-hours."]}}